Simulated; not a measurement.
{"formula": "CuPdAsS2", "space_group": "Cmc2_1", "property": "Bader charges", "method": {"name": "r²SCAN, with Bader's analysis of the density", "program": "our DFT code", "known_error": "In our tests on over 100 crystals, our DFT code's and VASP's mean charges of an element differed by 0.01 e in the median, and by about 0.3 e at most, in perchlorates, where our DFT code's match a calculation with all the electrons."}, "notes": ["A Bader charge is not an oxidation state: in a salt it's usually smaller, and in an alloy it also counts how the atoms share the space.", "Our own script averages the atoms' charges, and gives any maximum of the density on a bond between two like atoms of a non-metal or metalloid to those atoms.", "Electrons between the atoms, as in an electride, count as an atom's unless the density has a maximum there.", "The remaining notes are on the crystal's structure and ground state.", "r²SCAN puts Cu's and Ag's filled d levels too high, so such a compound's gap is typically 0.6 to 1.1 eV too narrow, and can close."], "values": {"mean_charges_e": {"Cu": 0.6, "Pd": 0.2, "As": 0.43, "S": -0.61}, "mean_basin_volumes_Å3": {"Cu": 12.9, "Pd": 16.0, "As": 17.5, "S": 20.9}}, "structure": {"cell": {"a": 3.766, "b": 15.821, "c": 5.917}, "sites": [["Cu", "4a", 0, 0.0514, 0], ["Pd", "4a", 0, 0.3251, 0.015], ["As", "4a", 0, 0.2675, 0.4049], ["S", "4a", 0, 0.0806, 0.6289], ["S", "4a", 0, 0.3823, 0.633]], "relaxed_in": "r²SCAN", "starting_structure": "a calculated one, made by putting other elements into a structure from the Materials Project or the Crystallography Open Database and relaxing it with the learned potential PET-OMat"}, "ground_state": {"method": "r²SCAN", "program": "our DFT code", "energy_above_hull_meV_per_atom": 0, "magnetic_order": "none"}, "run_times": {"this_property": ["Our DFT code, r²SCAN single point with Bader charges (10 atoms, 560 k-points): 52 s on 4 vCPUs (AMD EPYC)."]}}